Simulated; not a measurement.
{"formula": "Fe2CrBr8", "space_group": "Cm", "property": "refractive index and optical absorption", "method": {"name": "r²SCAN+U+rVV10 by independent particles, moved to HSE06's gap, without excitons, local fields, phonons or spin–orbit coupling", "program": "dft", "known_error": "We have no test on magnets, and in our tests on 54 other crystals with direct gaps over 1.2 eV, it missed the refractive index measured below the gap by 3% on average."}, "notes": ["In a magnet one shift for all transitions is crude, and those within an ion's own shell, which colour many such crystals, are missing. Local fields would lower the index and the absorption most for light polarised perpendicular to its chains.", "The onsets share the error of HSE06's gap. In our tests on 44 magnetic insulators of 3d metals, HSE06 missed the measured gap, mostly an edge of absorption, by 0.7 eV on average, and was usually too wide.", "The remaining notes are on the crystal's structure and ground state.", "In our tests on five chlorides and bromides, the gap in r²SCAN with a U was up to 1.5 eV too narrow.", "r²SCAN+U+rVV10 can choose the wrong magnetic order, or give one to a crystal that really has none.", "With a U, an order of the d orbitals can distort a crystal far more than it really does."], "caution": "Some of these results are doubtful; see the notes after them.", "values": {"refractive_index_at_long_wavelengths": 2.18, "electronic_permittivity": 4.75, "refractive_index_at_589_nm": 2.29, "refractive_index_at_589_nm_by_polarisation": {"along b": 1.99, "at 32° from c": 2.28, "at 33° from a": 2.59}, "birefringence_at_long_wavelengths": 0.249, "birefringence_at_589_nm": 0.595, "abbe_number": null, "onset_of_direct_absorption_at_1_per_μm_eV": 1.5, "onset_above_band_gap_eV": 0.08, "onset_of_direct_absorption_at_10_per_μm_eV": 1.5, "direct_absorption_at_589_nm_per_μm": 9.5, "efficiency_of_an_ideal_solar_cell_0.5_μm_thick_by_direct_absorption_percent": 27.8}, "structure": {"cell": {"a": 13.525, "b": 7.598, "c": 6.271, "beta": 90.87}, "sites": [["Fe", "2a", 0, 0, 0], ["Fe", "2a", 0.3347, 0, 0.1891], ["Cr", "2a", 0.164, 0, 0.5899], ["Br", "2a", 0.3238, 0, 0.7984], ["Br", "2a", 0.5012, 0, 0.2956], ["Br", "2a", 0.8367, 0, 0.8998], ["Br", "2a", 0.9979, 0, 0.3806], ["Br", "4b", 0.0886, 0.2352, 0.8324], ["Br", "4b", 0.2329, 0.2344, 0.3599]], "relaxed_in": "r²SCAN+U+rVV10 (U = 2.5 eV on Fe and 1 eV on Cr)", "starting_structure": "a calculated one from the Alexandria database"}, "ground_state": {"method": "r²SCAN+U+rVV10", "program": "dft", "energy_above_hull_meV_per_atom": 100, "magnetic_order": "antiferromagnetic"}, "notes_on_the_results": {"notes": ["Every transition is moved up by 0.45 eV, which makes the least direct gap 1.50 eV, as in HSE06. The band gap in HSE06 is 1.42 eV, and without phonons nothing is absorbed between the two.", "The transition across r²SCAN+U+rVV10's least direct gap is weak: its Kane energy 2|p|²/m is 0.08 eV, as a mean over polarisations. No transition at that point up to 3.0 eV higher has a mean Kane energy of 1 eV. But absorption is strong just above that gap, so the transition across the least direct gap doesn't describe the edge.", "Some polarisation reaches 1 per μm at 1.50 eV, and each has done so by 1.65 eV. But they don't all reach it at once until 2.00 eV.", "Up to 9 eV, the mean ε₂, smoothed by 0.1 eV, has peaks of 1.6 at 2.1 eV, 2.5 at 2.8 eV, 3.2 at 4.3 eV and 2.8 at 5.4 eV.", "Light of 589 nm lies above the direct gap, so the index there is the real part of a complex one, which we haven't tested and which can change fast with the wavelength. The mean index rises by 0.0838 from 656 to 486 nm, for an Abbe number of 15.3, which doesn't count, since the crystal absorbs at or near those wavelengths.", "Sunlight (AM1.5G) offers 31.9 mA/cm² above the band gap of 1.42 eV, of which a film 500 nm thick on a mirror, with no reflection at its front, absorbs 26.9 by direct transitions. With only the radiative loss of a perfect absorber with that gap, a film's efficiency would be 27.8%.", "The remaining notes are on the crystal's structure and ground state.", "The crystal's relaxation began in space group C2/m with 11 atoms in the primitive cell, and didn't keep that symmetry."]}, "run_times": {"this_property": ["HSE06 single point with band energies, 2 runs (22 atoms, 18 k-points, bands at 7 k-points, spin-polarised): 56 to 98 s each on 32 vCPUs (Intel Xeon).", "PBEsol+U single point, 2 runs (22 atoms, 4 k-points, spin-polarised): 20 to 23 s each on 4 vCPUs (Intel Xeon).", "PBEsol+U search for the lowest filling of the orbitals (22 atoms, 4 k-points, spin-polarised, light settings): 84 s on 4 vCPUs (Intel Xeon).", "r²SCAN+U+rVV10 single point with independent-particle optics (22 atoms, 64 k-points, 245 bands, k·p interpolation between the k-points, spin-polarised): 2.1 min on 16 vCPUs (AMD EPYC).", "r²SCAN+U+rVV10 single point with independent-particle optics (22 atoms, 64 k-points, 1 k-point for the optics, 65 empty bands, spin-polarised): 2.2 min on 16 vCPUs (AMD EPYC).", "Together these used 2.6 vCPU-hours."]}}